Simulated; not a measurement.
{"formula": "SrCa6Ni2", "space_group": "Immm", "property": "orbital make-up of the electronic states", "method": {"name": "r²SCAN, with Löwdin's projections of the states", "program": "our DFT code", "known_error": "In our tests on 61 crystals, our DFT code and VASP agreed within 0.05 eV on a centre and 1 point on a share nine times in ten, but another choice of orbitals often changes a share by 10 to 60% of itself, and typically moves a centre by 0.1 eV, or by 0.3 for an early metal's d and 0.7 for a metal's p."}, "notes": ["Our DFT code projects the states on free atoms' orbitals, made orthogonal by Löwdin's method, and our own script averages over energy, so counts and shares are approximate.", "A shell's centre is the mean energy of the middle 80% of its filled states, over all its element's atoms, and its marks are the means around their 10% and 90% points. Its count includes its share of the bonds, so a formally empty shell has one too.", "Energies are from the Fermi level, and states are counted down to −12 eV. A shell may have gaps between its marks, so its centre is a mean and needn't be a level. Weight in a distant band can pull a mark far out, and the centre too.", "Densities of states are of both spins, and are converged to about 5%, except beside narrow peaks and in dips. Those at the Fermi level are averaged over about 0.1 eV, so beside a steep edge they take in its tail.", "The rest of the states lies in shells that aren't named, such as most elements' outer s, or in no orbital, as between the atoms. Most metals' empty p shells aren't projected on, so their neighbours' counts and shares take in part of that weight.", "The empty d shells of Sr and Ca are projected on for the shares, and not for the counts.", "The d shells of Sr and Ca are wide enough to take in part of the neighbours' states, so their weight at the Fermi level can be too high."], "structure": {"cell": {"a": 10.462, "b": 10.546, "c": 10.962}, "sites": [["Sr", "2a", 0, 0, 0], ["Sr", "2d", 0.5, 0, 0.5], ["Ca", "8l", 0, 0.221, 0.2437], ["Ca", "8m", 0.3089, 0, 0.178], ["Ca", "8n", 0.3125, 0.3181, 0], ["Ni", "4h", 0, 0.391, 0.5], ["Ni", "4i", 0, 0, 0.3944]], "relaxed_in": "r²SCAN", "starting_structure": "a calculated one from the Alexandria database"}, "values": {"filled_shells": {"Ni 3d": {"electrons_per_atom": 9.1, "centre_eV": -1.39, "lower_mark_eV": -2.1, "upper_mark_eV": -0.7}}, "states_at_the_fermi_level_per_eV_per_atom": 0.78, "mean_states_per_eV_per_atom_in_ranges_from_the_fermi_level": {"−1.5 to 0 eV": 1.36, "−0.3 to 0 eV": 0.84, "0 to 0.3 eV": 0.7, "0 to 1.5 eV": 1.09}, "shares_at_the_fermi_level_percent": {"Ca 3d": 43, "Sr 4d": 19, "Ni 3d": 10, "the rest": 28}, "states_at_the_fermi_level_per_eV_per_atom_of_its_element": {"Sr 4d": 1.35, "Ca 3d": 0.5, "Ni 3d": 0.34}}, "ground_state": {"method": "r²SCAN", "program": "our DFT code", "energy_above_hull_meV_per_atom": 106, "magnetic_order": "none"}, "notes_on_the_results": {"notes": ["Within 1.5 eV of the Fermi level the density of states, per eV and atom and averaged over about 0.1 eV, is highest (2.58) at −1.20 eV. It stays above half of that from −2.08 to −0.83 eV, which reaches beyond those 1.5 eV. Within 1.5 eV of the Fermi level it is lowest (0.69) at +0.20 eV."]}, "run_times": {"this_property": ["Our DFT code, r²SCAN single point with density of states, 2 runs (18 atoms, 5×5×5 k-mesh, 9×9×9 k-mesh for the density of states): 97 s to 1.8 min each on 16 vCPUs (Intel Xeon).", "Of these, the runs added for the analysis of the shells (methods run: r²SCAN) used 26 vCPU-minutes.", "Of these, the runs added for the analysis of the Fermi level (methods run: r²SCAN) used 29 vCPU-minutes.", "A calculation may also rest on runs that weren't added for it."]}}